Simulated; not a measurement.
{"subject": "In₂O₃ with P on 3.12% of the In sites (9.5×10²⁰ cm⁻³)", "series": ["Dopants on 3.12% of the In sites of In₂O₃ (9.5×10²⁰ cm⁻³)", "P on In in In₂O₃"], "host": {"name": "In₂O₃", "space_group": "Ia-3", "conventional_vectors_ang": {"a": [0.0, 0.0, -10.157], "b": [0.0, 10.157, 0.0], "c": [10.157, 0.0, 0.0]}, "about": "Its lattice was relaxed beforehand in our DFT code, with r²SCAN.", "conduction_edge_at": "Γ", "valence_edge_at": "0.19 of the way from Γ to H"}, "cell": {"about": "One neutral dopant in a periodic cell with the undoped lattice, so the dopants form an ordered array, all of them substitutional, with no pairs, clusters or compensating defects. It doesn't show whether so much can be dissolved, or how much of it would be active in a real sample. In particular, one neutral dopant can't form a negative DX centre by taking another's electron.", "formula": "In31O48P", "nearest_dopants_apart_ang": 10.2, "vectors_ang": [[10.157, 0.0, 0.0], [0.0, 10.157, 0.0], [0.0, 0.0, 10.157]]}, "structure": {"method": "r²SCAN in VASP 6.6.1 (our patched build), on a k-mesh of 3×3×3, through Γ, with our own optimiser. PBEsol first relaxed 12 starts with no symmetry in a cell of 80 atoms: the dopant on each of the 2 distinct sites, and on the best one or two, with its neighbours moved out or in, with a bond broken in either of two ways, and shaken. r²SCAN then relaxed the lowest few there, each with the symmetry that it nearly had, and the best once more with no symmetry and a bond stretched. That search was repeated in a cell of 40 atoms, where free electrons cost more, and its best form, if new, was tried too. A form with less symmetry is taken only if it's lower by about 0.03 eV. In r²SCAN, a dopant whose valence differs from the replaced atom's began with a moment, and unless one is given lost it, or was lower without it. A hybrid's own relaxation, which wasn't run, might trap a carrier that this leaves free.", "known_error": "The search can miss a lower form for a dopant with two or more spare electrons. ", "site": "In 24d, beside 6 O", "point_group": "2", "keeps_the_site's_symmetry": true, "dopant's_move_ang": 0.47, "bonds_ang": ["O 1.556", "O 1.556", "O 1.588", "O 1.588", "O 2.853", "O 2.853"], "the_replaced_atom's_bonds_ang": ["O 2.135", "O 2.135", "O 2.205", "O 2.205", "O 2.228", "O 2.228"], "atoms_near_the_dopant_ang": ["P 0.000 0.000 0.000", "O 0.772 -0.933 0.976", "O 0.772 0.933 -0.976", "O -0.971 -0.868 -0.909", "O -0.971 0.868 0.909", "O 1.826 -1.658 -1.432", "O 1.826 1.658 1.432", "In 0.185 -2.258 -2.584", "In 0.185 2.258 2.584", "In -2.442 0.011 -2.575", "In -2.442 -0.011 2.575", "In -2.454 -2.590 -0.297", "In -2.454 2.590 0.297", "In 2.688 -2.526 0.218", "In 2.688 2.526 -0.218", "In 2.707 0.116 2.520", "In 2.707 -0.116 -2.520", "In 0.081 -2.868 2.513", "In 0.081 2.868 -2.513", "O -0.953 1.322 -3.485", "O -0.953 -1.322 3.485", "O -3.411 -1.413 1.211", "O -3.411 1.413 -1.211", "O -0.993 -3.679 -1.548", "O -0.993 3.678 1.548", "O -1.456 -3.691 1.208", "O -1.456 3.691 -1.208", "O 3.913 0.958 -1.097", "O 3.913 -0.958 1.097"], "other_forms": [{"energy_over_it_eV": 0.89, "site": "In 8b, beside 6 O", "point_group": "-3", "keeps_the_site's_symmetry": true, "dopant's_move_ang": 0.0, "bonds_ang": ["O 1.782", "O 1.782", "O 1.782", "O 1.782", "O 1.782", "O 1.782"]}]}, "lattice_strain": {"method": "r²SCAN in VASP 6.6.1 (our patched build): the doped cell's stress, less the undoped cell's and corrected for the plane waves' cutoff and the forces left on its atoms, over the host's stiffness. This is the strain that would free the cell, to first order, averaged over the dopant's orientations. It includes the free carriers' own effect. The bands below are at the undoped lattice, and the gap's further change is the undoped host's under this strain, in r²SCAN.", "known_error": "Against measured lattices, for 17 dopants in Si, Ge, diamond, GaAs, GaSb and two oxides, the median error in the strain over the dopants' density was 0.25 Å³, or 9%, with every sign right, which passed our check. In those oxides, Nb's in SrTiO₃ was 1% too large, and Sn's in In₂O₃ 37% too small. It has no layered host.", "mean_linear_strain_percent": 0.176, "linear_strain_over_the_dopants'_density_ang3": 1.85, "gap's_further_change_eV": -0.03}, "bands": {"method": "Each method is a self-consistent run in VASP 6.6.1 (our patched build) on the structure above, with a Gaussian smearing of 0.08 eV and no spin–orbit coupling. Our own script unfolds its orbitals by projecting them on the host's Bloch states. A doped cell's band edge is where most of the weight of the host's edge state has gone, so the dopant's own states may lie in the gap beyond it. Where the dopant splits degenerate states, an edge or valley is the mean of those that fold onto one k-point of the cell. Changes are from the same cell with no dopant, and an edge's own shift is against the mean potential at the cores of the host's atoms beyond the dopant's neighbours. A share on an atom is that of the weight within all the atoms' spheres. Carriers count as free where over half of their orbital (or 35%, if that gives a whole number of them) lies on the host's few states nearest the edge, or nearly all on its nearest dozen, and the edge itself holds some. Two filled orbitals that share one such state evenly count as one. The plane waves reach 430 eV, with the PAW files In_d_GW, O_GW and P_GW. The undoped host's Fermi surface for that many carriers comes from fine k-meshes of its primitive cell, in the same method, at 0 K, and gives the rigid bands' values. The unfolded band's shift and slope at one pair of k-points then give the values with the dopant, and those with the same carriers in a uniform background in its place. Those points lie away from the array's Bragg planes, on HSE06's surface for the nearest of 0.5, 1, 2 or 3 carriers in the cell. An ordered array also slows an orbital just by mixing in the host's states that it folds nearby, as a random alloy wouldn't. So the slope is divided by that which the same mixture of up to 14 of the nearest would have in the rigid bands. The Fermi level and the edges keep the array's repulsion between those states, except among nearly level ones, whose mean is taken. The optical mass is ne²/ε₀ωp², with ωp unscreened, so a measured plasma edge lies lower by about √ε∞. It has no enhancement by phonons. None of these functionals has the carriers' dynamical screening, which narrows a real doped crystal's gap, and only the hybrid has part of their exchange. The absorption edge is the lowest vertical transition that the carriers don't block, whether or not it's allowed, with no excitons or band tails. The band that holds no carriers is taken to shift as its edge does. The array folds host states near the conduction edge onto each other, and the dopant's self-consistent potential mixes them. The scattering potential is the root-mean-square matrix element between those that first become nearly level, about 1.21 eV from the edge and 0.62 Å⁻¹ apart, times the cell's volume. Where a second band is nearly level at the same wavevector, the mean includes the element with it too, which may be zero by symmetry. In the Born approximation the rate of scattering between them goes as its square. It isn't a mobility, and says nothing of scattering between other states. It's left out where the dopant mixes them strongly with further levels. Levels are from the doped cell's valence edge, and their ranges are over the k-points that were run. The dopant's own are the states with over a quarter of their weight on it, within the energies that were looked at.", "known_error": "The masses missed our check against measured plasma energies: for 10 pairs of host and dopant, HSE06's median error was 32%, and the meta-GGAs' 19 to 34%. In HSE06, Mo in In₂O₃ got no mass, and counts as a miss. P in Ge was within 1%, Sn in In₂O₃ about 10% too light, C in GaAs 45% too heavy, and Nb in SrTiO₃ 65% too light. Two labs' masses for Al in ZnO themselves differ by a factor of 1.8. The rise of the absorption edge, or of the Fermi level over the valence edge, missed our check: for 10 donors in oxides and GaN, HSE06's was always above the measured one, by a median of 0.24 eV, or 82%, and the meta-GGAs' by 0.23 to 0.29 eV. It had the right order in 39 of the 41 pairs of one lab's samples that differ by over 0.05 eV. The gap's narrowing by carriers missed our check: for Si in β-Ga₂O₃ and Zn in GaAs, HSE06 gave only about 12% of that inferred from measurements, and the meta-GGAs about 5%. In our tests on F in ZnO and Al in Si, a cutoff of 620 eV with finer grids moved the meta-GGAs' change of gap, Fermi level and mass by at most 1%. For Al in 54 atoms of Si, a finer k-mesh moved HSE06's by 3%, 1% and under 1%. The array's shape matters. For 147 dopants in two shapes of cell, scaled to one concentration, r²SCAN's change of gap differed by a median of 0.012 eV (28% of it), and for one in ten by over 0.04 eV, or more than its own size. Between two shapes of cell, for 120 donors and acceptors in r²SCAN, the dopant's effect on the Fermi level differed by a median of 0.006 eV (2% of its depth), and for one in ten by over 0.04 eV (9%). Its effect on the mass differed by under 4% of the mass for nine in ten. ", "HSE06, a screened hybrid": {"k_mesh": "2×2×2, shifted off Γ", "spin": "It was run without spin.", "outcome": "Each dopant gives 2 free electrons to the host's conduction band, or 1.9×10²¹ cm⁻³.", "undoped_gap_eV": 2.587, "conduction_edge": {"shift_eV": -0.326, "weight_kept_percent": 91, "on_the_dopant_percent": 0.7}, "valence_edge": {"weight_kept_percent": 79, "on_the_dopant_percent": 0.0, "split_between": [{"shift_eV": -0.338, "weight_percent": 9}, {"shift_eV": -0.094, "weight_percent": 32}, {"shift_eV": -0.048, "weight_percent": 21}, {"shift_eV": -0.005, "weight_percent": 10}]}, "free_electrons": {"with_the_dopant": {"fermi_level_above_the_conduction_edge_eV": 1.743, "fermi_level_above_the_valence_edge_eV": 4.076, "absorption_edge's_rise_eV": 1.511, "optical_mass_in_electron_masses": 0.433, "unscreened_plasma_energy_eV": 2.46}, "undoped_in_a_uniform_background": {"gap_change_eV": -0.215, "fermi_level_above_the_conduction_edge_eV": 1.783, "absorption_edge's_rise_eV": 1.59, "optical_mass_in_electron_masses": 0.426, "unscreened_plasma_energy_eV": 2.49}, "undoped_with_rigid_bands": {"fermi_level_above_the_conduction_edge_eV": 1.708, "absorption_edge's_rise_eV": 1.73, "optical_mass_in_electron_masses": 0.44, "unscreened_plasma_energy_eV": 2.45, "states_at_the_fermi_level_per_eV_cm3": 2.3e+21}}, "band_at_the_fermi_surface": {"slope_over_the_undoped_band's": 1.01, "with_only_the_seven_nearest_put_down_to_the_array": 1.01, "with_the_array's_own_slowing": 1.0, "weight_kept_percent": 89, "on_the_dopant_percent": 0.6, "mostly_in_its_shell": "s", "on_the_replaced_atom_when_undoped_percent": 1.6}, "scattering_potential_for_electrons_eV_ang3": 8.0, "impurity_bands_in_the_gap": [{"mean_eV": 0.14, "range_eV": [0.07, 0.24], "filled_percent": 100, "on_the_dopant_percent": 0, "on_its_neighbours_percent": 36, "can_hold_electrons": 6}], "energies_looked_at_eV": [-1.0, 5.8]}, "r²SCAN, a meta-GGA": {"k_mesh": "3×3×3, through Γ", "spin": "It was run without spin.", "outcome": "Each dopant gives 2 free electrons to the host's conduction band, or 1.9×10²¹ cm⁻³.", "undoped_gap_eV": 1.647, "gap_change_eV": -0.07, "conduction_edge": {"shift_eV": -0.154, "weight_kept_percent": 91, "on_the_dopant_percent": 0.7}, "valence_edge": {"shift_eV": -0.084, "weight_kept_percent": 74, "on_the_dopant_percent": 0.0, "split_between": [{"shift_eV": -0.319, "weight_percent": 8}, {"shift_eV": -0.079, "weight_percent": 44}, {"shift_eV": -0.017, "weight_percent": 23}]}, "free_electrons": {"with_the_dopant": {"fermi_level_above_the_conduction_edge_eV": 1.663, "fermi_level_above_the_valence_edge_eV": 3.241, "absorption_edge's_rise_eV": 1.615, "optical_mass_in_electron_masses": 0.472, "unscreened_plasma_energy_eV": 2.36}, "undoped_in_a_uniform_background": {"gap_change_eV": -0.042, "fermi_level_above_the_conduction_edge_eV": 1.702, "absorption_edge's_rise_eV": 1.681, "optical_mass_in_electron_masses": 0.462, "unscreened_plasma_energy_eV": 2.39}, "undoped_with_rigid_bands": {"fermi_level_above_the_conduction_edge_eV": 1.691, "absorption_edge's_rise_eV": 1.713, "optical_mass_in_electron_masses": 0.462, "unscreened_plasma_energy_eV": 2.39, "states_at_the_fermi_level_per_eV_cm3": 2.4e+21}, "rigid_bands'_change_with_spin_orbit_coupling": {"fermi_level's_depth_eV": -0.002, "optical_mass_percent": 0}}, "band_at_the_fermi_surface": {"slope_over_the_undoped_band's": 0.98, "with_only_the_seven_nearest_put_down_to_the_array": 0.98, "with_the_array's_own_slowing": 0.97, "weight_kept_percent": 89, "on_the_dopant_percent": 0.5, "mostly_in_its_shell": "s", "on_the_replaced_atom_when_undoped_percent": 1.7}, "scattering_potential_for_electrons_eV_ang3": 5.0, "impurity_bands_in_the_gap": [{"mean_eV": 0.17, "range_eV": [0.02, 0.34], "filled_percent": 100, "on_the_dopant_percent": 0, "on_its_neighbours_percent": 35, "can_hold_electrons": 8}], "energies_looked_at_eV": [-1.0, 5.1]}, "TASK, a meta-GGA made for band gaps": {"k_mesh": "3×3×3, through Γ", "spin": "It was run without spin.", "outcome": "Each dopant gives 2 free electrons to the host's conduction band, or 1.9×10²¹ cm⁻³.", "undoped_gap_eV": 2.672, "gap_change_eV": -0.144, "conduction_edge": {"shift_eV": -0.229, "weight_kept_percent": 91, "on_the_dopant_percent": 0.8}, "valence_edge": {"shift_eV": -0.085, "weight_kept_percent": 73, "on_the_dopant_percent": 0.0, "split_between": [{"shift_eV": -0.349, "weight_percent": 10}, {"shift_eV": -0.078, "weight_percent": 43}, {"shift_eV": -0.014, "weight_percent": 23}]}, "free_electrons": {"with_the_dopant": {"fermi_level_above_the_conduction_edge_eV": 1.57, "fermi_level_above_the_valence_edge_eV": 4.098, "absorption_edge's_rise_eV": 1.452, "optical_mass_in_electron_masses": 0.468, "unscreened_plasma_energy_eV": 2.37}, "undoped_in_a_uniform_background": {"gap_change_eV": -0.107, "fermi_level_above_the_conduction_edge_eV": 1.612, "absorption_edge's_rise_eV": 1.531, "optical_mass_in_electron_masses": 0.458, "unscreened_plasma_energy_eV": 2.4}, "undoped_with_rigid_bands": {"fermi_level_above_the_conduction_edge_eV": 1.593, "absorption_edge's_rise_eV": 1.618, "optical_mass_in_electron_masses": 0.46, "unscreened_plasma_energy_eV": 2.39, "states_at_the_fermi_level_per_eV_cm3": 2.4e+21}}, "band_at_the_fermi_surface": {"slope_over_the_undoped_band's": 0.98, "with_only_the_seven_nearest_put_down_to_the_array": 0.98, "with_the_array's_own_slowing": 0.96, "weight_kept_percent": 88, "on_the_dopant_percent": 0.6, "mostly_in_its_shell": "s", "on_the_replaced_atom_when_undoped_percent": 1.7}, "scattering_potential_for_electrons_eV_ang3": 12.0, "impurity_bands_in_the_gap": [{"mean_eV": 0.19, "range_eV": [0.03, 0.35], "filled_percent": 100, "on_the_dopant_percent": 0, "on_its_neighbours_percent": 35, "can_hold_electrons": 8}], "energies_looked_at_eV": [-1.0, 6.0]}, "LAK, a meta-GGA made for gaps and bonding": {"k_mesh": "3×3×3, through Γ", "spin": "It was run without spin.", "outcome": "Each dopant gives 2 free electrons to the host's conduction band, or 1.9×10²¹ cm⁻³.", "undoped_gap_eV": 1.913, "gap_change_eV": -0.071, "conduction_edge": {"shift_eV": -0.151, "weight_kept_percent": 91, "on_the_dopant_percent": 0.7}, "valence_edge": {"shift_eV": -0.079, "weight_kept_percent": 74, "on_the_dopant_percent": 0.0, "split_between": [{"shift_eV": -0.42, "weight_percent": 13}, {"shift_eV": -0.076, "weight_percent": 44}, {"shift_eV": -0.013, "weight_percent": 23}]}, "free_electrons": {"with_the_dopant": {"fermi_level_above_the_conduction_edge_eV": 1.624, "fermi_level_above_the_valence_edge_eV": 3.466, "absorption_edge's_rise_eV": 1.573, "optical_mass_in_electron_masses": 0.471, "unscreened_plasma_energy_eV": 2.36}, "undoped_in_a_uniform_background": {"gap_change_eV": -0.015, "fermi_level_above_the_conduction_edge_eV": 1.66, "absorption_edge's_rise_eV": 1.665, "optical_mass_in_electron_masses": 0.461, "unscreened_plasma_energy_eV": 2.39}, "undoped_with_rigid_bands": {"fermi_level_above_the_conduction_edge_eV": 1.654, "absorption_edge's_rise_eV": 1.674, "optical_mass_in_electron_masses": 0.462, "unscreened_plasma_energy_eV": 2.39, "states_at_the_fermi_level_per_eV_cm3": 2.4e+21}}, "band_at_the_fermi_surface": {"slope_over_the_undoped_band's": 0.98, "with_only_the_seven_nearest_put_down_to_the_array": 0.98, "with_the_array's_own_slowing": 0.96, "weight_kept_percent": 88, "on_the_dopant_percent": 0.5, "mostly_in_its_shell": "s", "on_the_replaced_atom_when_undoped_percent": 1.7}, "scattering_potential_for_electrons_eV_ang3": 11.0, "impurity_bands_in_the_gap": [{"mean_eV": 0.19, "range_eV": [0.02, 0.36], "filled_percent": 100, "on_the_dopant_percent": 0, "on_its_neighbours_percent": 36, "can_hold_electrons": 8}], "energies_looked_at_eV": [-1.0, 5.3]}}, "run_times": ["PBEsol relaxation of a doped cell in VASP, 24 runs (40 to 80 atoms): 163 to 1,991 s each on 8 vCPUs (AMD EPYC, Intel Xeon).", "r²SCAN relaxation of a doped cell in VASP, 6 runs (40 to 80 atoms): 931 to 4,024 s each on 32 vCPUs (AMD EPYC).", "r²SCAN relaxation of a doped cell in VASP, 4 runs (40 atoms): 1,006 to 5,272 s each on 16 vCPUs (AMD EPYC, Intel Xeon).", "r²SCAN bands of the doped cell in VASP (80 atoms): 1,797 s on 32 vCPUs (AMD EPYC).", "r²SCAN bands of the undoped cell in VASP (80 atoms): 1,084 s on 32 vCPUs (AMD EPYC).", "r²SCAN bands of the undoped cell with carriers in a uniform background in VASP (80 atoms): 980 s on 32 vCPUs (AMD EPYC).", "TASK bands of the doped cell in VASP (80 atoms): 4,864 s on 32 vCPUs (AMD EPYC).", "TASK bands of the undoped cell in VASP (80 atoms): 790 s on 32 vCPUs (AMD EPYC).", "TASK bands of the undoped cell with carriers in a uniform background in VASP (80 atoms): 970 s on 32 vCPUs (Intel Xeon).", "LAK bands of the doped cell in VASP (80 atoms): 1,958 s on 32 vCPUs (AMD EPYC).", "LAK bands of the undoped cell in VASP (80 atoms): 625 s on 32 vCPUs (AMD EPYC).", "LAK bands of the undoped cell with carriers in a uniform background in VASP (80 atoms): 794 s on 32 vCPUs (Intel Xeon).", "HSE06 bands of the doped cell in VASP (80 atoms): 7,058 s on 32 vCPUs (Intel Xeon).", "HSE06 bands of the undoped cell in VASP (80 atoms): 4,888 s on 32 vCPUs (Intel Xeon).", "HSE06 bands of the undoped cell with carriers in a uniform background in VASP (80 atoms): 5,786 s on 32 vCPUs (AMD EPYC).", "r²SCAN stress of the doped cell in VASP (80 atoms): 1,289 s on 32 vCPUs (Intel Xeon).", "r²SCAN stress of the undoped cell in VASP (80 atoms): 1,470 s on 16 vCPUs (AMD EPYC)."]}